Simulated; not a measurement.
{"formula": "YPd5Al7", "space_group": "Imm2", "property": "relaxed structure and formation energy", "method": {"name": "r²SCAN", "program": "dft", "known_error": "On alloys and other crystals with few anions or none in our tests, it missed measured formation enthalpies by 0.05 eV per atom and volumes by 1.5% on average. Its competing phases and elements may have used any of our builds. Put on one zero, their energies agreed within 0.13 meV per atom in nine of ten, but about one magnetic run in fifty ended in another state."}, "notes": ["A learned potential took the relaxation's first steps, and DFT finished it. No distortion of lower symmetry was looked for, except any that an order of spins or orbitals brings, so the crystal may be unstable against one.", "The hull is built from a list of measured and predicted phases of these elements, in the same method. Most of those were relaxed by a learned potential and then loosely by DFT, which in a few left the potential's cell as it was.", "In our tests the cohesive energies of 22 transition metals missed by 0.4 eV per atom on average, and a compound carries its elements' errors in proportion.", "The states at the Fermi level are averaged over about 0.1 eV.", "A label such as Pd1 counts that element's sites, in the structure's order.", "The formation energy is relative to hcp Y (ferromagnetic in r²SCAN, unlike the real metal; the moments lower that metal by about 40 meV per Y atom), fcc Pd (ferromagnetic in r²SCAN, unlike the real metal; the moments lower that metal by about 10 meV per Pd atom) and fcc Al.", "Our list of phases has no other structure of this formula, so none was compared."], "structure": {"cell": {"a": 5.347, "b": 9.024, "c": 8.661}, "sites": [["Y", "2a", 0, 0, 0], ["Pd", "2b", 0, 0.5, 0.2824], ["Pd", "8e", 0.2486, 0.2675, 0.749], ["Al", "2a", 0, 0, 0.3564], ["Al", "2a", 0, 0, 0.6581], ["Al", "2b", 0, 0.5, 0.731], ["Al", "4d", 0, 0.2888, 0.4924], ["Al", "4d", 0, 0.3491, 0.0171]], "relaxed_in": "r²SCAN", "before_relaxation": {"source": "a calculated one from the Alexandria database", "space_group": "Imm2", "cell": {"a": 5.42, "b": 9.085, "c": 8.689}, "sites": [["Y", "2a", 0, 0, 0], ["Pd", "2b", 0, 0.5, 0.2811], ["Pd", "8e", 0.2485, 0.2682, 0.7483], ["Al", "2a", 0, 0, 0.3568], ["Al", "2a", 0, 0, 0.6583], ["Al", "2b", 0, 0.5, 0.7317], ["Al", "4d", 0, 0.2909, 0.4915], ["Al", "4d", 0, 0.3483, 0.0161]]}}, "values": {"formation_energy_eV_per_atom": -0.77, "energy_above_hull_meV_per_atom": 104, "cohesive_energy_eV_per_atom": 4.6, "band_gap_eV": 0.0, "states_at_fermi_level_per_eV_per_atom": 0.33, "unenhanced_sommerfeld_coefficient_mJ_per_K2_per_mol_of_atoms": 0.77, "density_g_per_cm3": 6.44, "volume_Å3_per_atom": 16.08, "magnetic_order": "none", "dimensions_of_bonding": 3, "is_polar": true, "nearest_neighbours_Å": {"Pd–Al": 2.49, "Al–Al": 2.61, "Y–Al": 2.96}, "neighbours": {"Y": "10 Al at 2.96 to 3.34 Å and 10 Pd (2 at 3.27, 4 at 3.30 and 4 at 3.51 Å)", "Pd1": "6 Al (2 at 2.63, 2 at 2.67 and 2 at 2.88 Å), 4 Pd at 2.78 Å and 2 Y at 3.27 Å [distorted icosahedron]", "Pd2": "7 Al at 2.49 to 2.87 Å, 3 Pd (1 at 2.66, 1 at 2.69 and 1 at 2.78 Å) and 2 Y at 3.30 and 3.51 Å [icosahedron]", "Al1": "9 Al (5 at 2.61 to 2.89 and 4 at 3.31 Å), 4 Pd at 2.66 Å and 1 Y at 3.09 Å", "Al2": "7 Al (1 at 2.61, 2 at 2.98 and 4 at 3.24 Å), 6 Pd (4 at 2.87 and 2 at 2.88 Å) and 1 Y at 2.96 Å", "Al3": "4 Pd at 2.49 Å, 6 Al (2 at 2.81, 2 at 2.83 and 2 at 2.89 Å) and 2 Y at 3.34 Å [distorted icosahedron]", "Al4": "5 Pd (2 at 2.55, 2 at 2.60 and 1 at 2.63 Å), 5 Al at 2.81 to 2.98 Å and 2 Y at 3.28 Å [distorted icosahedron]", "Al5": "5 Pd (2 at 2.64, 1 at 2.67 and 2 at 2.77 Å), 8 Al at 2.72 to 3.31 Å and 1 Y at 3.15 Å"}, "lowest_mixture_of_other_formulas": [{"formula": "PdAl", "space_group": "P2_13", "share_of_atoms": 0.448, "formation_energy_eV_per_atom": -0.926, "structure_is_from": "the Materials Project"}, {"formula": "YPd2Al3", "space_group": "P6/mmm", "share_of_atoms": 0.294, "formation_energy_eV_per_atom": -0.902, "structure_is_by_analogy": true}, {"formula": "Y4Pd9Al24", "space_group": "P-1", "share_of_atoms": 0.259, "formation_energy_eV_per_atom": -0.752, "structure_is_by_analogy": true}], "energy_above_that_mixture_meV_per_atom": 104}, "notes_on_the_results": {"notes": ["No lower state came from starting with parallel spins."]}, "run_times": {"relaxation_and_ground_state": ["The learned potential PET-MAD, first guess at the structure, which DFT may not use (13 atoms): 11 s on 4 vCPUs (Intel Xeon).", "r²SCAN single point, 4 runs (13 atoms): from 10 s (160 k-points, light settings) to 18 s (160 k-points, spin-polarised, light settings) on 4 vCPUs (AMD EPYC), summing to 56 s.", "r²SCAN single point (13 atoms, 500 k-points): 12 s on 16 vCPUs (AMD EPYC).", "r²SCAN relaxation (13 atoms, 180 k-points, 5 steps): 11 s on 16 vCPUs (AMD EPYC).", "r²SCAN single point with band energies (13 atoms, 256 k-points, bands at 195 k-points): 18 s on 16 vCPUs (AMD EPYC).", "Together these used 15 vCPU-minutes."]}}